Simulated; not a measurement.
{"material": "amorphous SiO₂/largely crystalline HfO₂ with an oxide layer of 50% Hg and 50% Ta", "family": "dipole layers between amorphous silica and largely crystalline hafnia", "design": {"dopant": "Hg", "codopant": "Ta", "share": 50}, "added_cations_1e14_per_cm2": {"Hg": 3.63, "Ta": 3.63}, "method": "Learned potentials made this structure. NEP89 quenched the two films, and PET-MAD relaxed them, and then, with every mass set to 25 u, melted the middle of the stack at 5000 K, held it at 3200 K for 4.5 ps, cooled it to 1400 K in 9 ps and then to 100 K, and relaxed it. r²SCAN at 500 eV (PAW, Γ point, dipole correction) then relaxed it for up to 12 steps, towards 0.12 eV/Å. Atoms tagged 0 stayed where the potentials put them, and those tagged 2 moved as one body. The undoped stacks' and crystalline oxides' values were calculated beforehand in the DFT code, with the same PAW files. A threshold shift is the vacuum step of a blank, which is the same stack with a layer of HfO₂, less this stack's.", "check_against_measurements": "This method missed its check: for six elements, differences between mean shifts were 0.32 V off, where 0.25 was allowed and predicting no change gives 0.44. That supports a large change's direction, and not its size. The other quantities are unchecked. No measured shift was compared for Hg.", "limits": "There is no silicon channel, gate metal or fixed charge, and the layer was put at the interface by hand. The potentials have no explicit long-range electrostatics. PET-MAD's energies favour large dipoles more than r²SCAN's do, so it probably exaggerates differences between layers. The slab's free faces can set its gap. The melt's height is fixed by an assumed volume for each oxide, which the added thickness mostly repeats.", "note": "This is one small glass. Its step scatters from glass to glass by 0.6 to 1.2 V, depending on the layer, so only the mean of many is a prediction. A state's shares are as the DFT code divides it among the atoms, and another division would give other shares.", "zero_of_the_shifts": "The blank only adds HfO₂ to HfO₂, which should shift nothing, yet its vacuum step lies 0.26 ± 0.05 V from that of the stack with no layer, for an unknown cause. So the zero of these shifts is unsure by about that much, and those from the blank were mostly more negative than the measured ones.", "left_out_of_the_mean_because": "the gap was under 0.2 eV", "r2SCAN": {"vacuum_step_hafnia_less_silica_eV": -1.461, "slab_gap_eV": 0.057, "highest_filled_state_shares": {"O": 0.91, "Si": 0.0, "Hf": 0.01, "Ta": 0.02, "Hg": 0.06}, "lowest_empty_state_shares": {"O": 0.84, "Si": 0.01, "Hf": 0.03, "Ta": 0.01, "Hg": 0.12}, "threshold_shift_V": -0.463, "largest_force_left_eV_per_angstrom": 0.113, "dopants": {"Hg": {"effective_coordination_number": 2.85, "oxygen_bond_angstrom": 2.281, "share_of_its_oxygens_on_Si": 0.1, "share_of_its_oxygens_on_Hf": 0.7}, "Ta": {"effective_coordination_number": 4.7, "oxygen_bond_angstrom": 1.939, "share_of_its_oxygens_on_Si": 0.11, "share_of_its_oxygens_on_Hf": 0.63}}, "Si_O_Si_bridges": 46, "oxygens_on_one_Si": 4, "O_O_bonds": 0}, "structure_from_the_learned_potentials": {"cell_angstrom": [10.5, 10.5, 29.0], "elements": "O O O O O Si O Si O O O O Si O Si O Si O Si O O O O Si O Si Si Si O Si O O O Si O Si Si O Si Si O O Si O O Si O Si O O O O O O O Si Si O O O O Si O O O O O O Si O O Si O O O O Hf O Hf Hf Hf Hf O O O O O O O Hf O O O O O O Hf O Hf Hf O O O O O O Hf O O O O Hf O Hf O O O Hf O Hf O O O O Hf O O O O O Hf Hf Hf O O Hf Hf O O Hf O Hf Hf Hf Ta Ta O O O O O O O Ta Hg O Hg O Ta O Hg O O O Hg O", "tags": "1110100010101001100111111110100100011111110100100011001110100000010000101121112222212122212111212212111121221121212122222211221222121111121121121111111111111111111111", "positions_angstrom": [[4.248, 2.254, 9.744], [2.48, 7.661, 9.606], [5.324, 6.647, 13.549], [7.817, 4.798, 7.776], [0.328, 4.072, 11.644], [1.522, 1.25, 6.026], [5.402, 3.393, 7.519], [4.64, 0.647, 6.157], [5.65, 9.39, 13.093], [2.52, 8.545, 5.205], [4.1, 4.707, 9.553], [1.077, 5.396, 6.506], [4.39, 0.701, 9.264], [9.558, 6.74, 7.737], [8.636, 4.002, 6.62], [9.716, 0.921, 9.264], [2.659, 7.69, 11.226], [3.071, 0.876, 5.911], [10.462, 2.067, 8.379], [3.709, 8.886, 11.536], [9.708, 10.011, 11.631], [7.789, 7.02, 9.379], [4.966, 4.208, 11.932], [9.2, 3.968, 11.349], [0.862, 1.425, 11.372], [10.126, 8.519, 12.276], [5.255, 9.398, 11.521], [1.106, 8.886, 5.923], [8.551, 4.412, 12.714], [4.436, 5.568, 5.524], [0.708, 10.421, 5.463], [0.821, 3.045, 9.371], [4.964, 9.688, 5.523], [10.241, 6.297, 6.318], [1.336, 2.779, 5.42], [5.466, 8.143, 14.198], [5.039, 5.855, 12.165], [10.286, 8.529, 13.895], [4.087, 3.568, 10.716], [9.854, 0.963, 10.916], [6.417, 6.174, 11.357], [9.051, 4.854, 9.968], [2.011, 4.146, 6.052], [8.837, 7.608, 11.763], [1.316, 8.785, 7.549], [4.153, 4.334, 8.004], [2.696, 3.272, 11.437], [5.995, 3.208, 5.995], [0.04, 7.7, 5.54], [4.352, 5.691, 7.145], [1.125, 7.977, 11.766], [3.617, 4.332, 15.025], [7.597, 3.036, 5.889], [9.241, 5.176, 5.651], [3.066, 10.236, 9.109], [1.226, 2.95, 10.93], [7.444, 7.348, 10.915], [9.753, 3.099, 7.361], [6.487, 8.634, 10.821], [5.626, 4.54, 5.13], [3.855, 8.33, 7.444], [4.02, 8.399, 5.814], [4.667, 7.1, 5.078], [5.421, 1.825, 5.391], [1.115, 1.322, 7.57], [5.235, 0.205, 10.562], [2.792, 3.655, 7.405], [5.012, 0.698, 7.741], [2.661, 8.774, 8.467], [3.067, 4.83, 5.01], [3.521, 6.373, 11.69], [8.626, 5.834, 8.706], [7.322, 8.087, 18.174], [3.492, 8.445, 17.872], [2.136, 2.093, 23.988], [7.044, 3.052, 14.571], [3.833, 9.483, 19.762], [9.127, 9.962, 16.117], [7.386, 8.49, 23.561], [2.134, 5.904, 22.466], [0.385, 8.492, 23.564], [0.386, 3.24, 23.564], [7.386, 7.017, 22.173], [6.998, 2.588, 19.191], [0.385, 9.742, 21.979], [2.185, 0.436, 20.334], [0.386, 1.769, 22.174], [5.636, 7.345, 23.988], [0.386, 4.492, 21.981], [3.611, 9.815, 16.284], [9.133, 9.784, 23.935], [2.07, 8.389, 19.974], [3.689, 0.472, 18.15], [1.576, 9.795, 15.985], [9.134, 2.093, 23.987], [0.273, 3.014, 18.311], [3.886, 8.49, 23.565], [7.384, 1.768, 22.173], [5.698, 1.337, 18.258], [5.634, 5.904, 22.466], [0.324, 8.355, 18.11], [2.128, 5.787, 20.277], [5.64, 5.283, 20.29], [9.129, 5.726, 20.35], [2.135, 7.344, 23.99], [1.322, 7.044, 16.202], [5.634, 0.655, 22.463], [9.135, 7.343, 23.989], [9.122, 0.4, 20.378], [9.039, 7.532, 16.466], [3.883, 4.49, 21.982], [0.331, 9.59, 19.822], [7.385, 9.741, 21.978], [2.037, 7.09, 18.333], [3.883, 9.74, 21.98], [3.595, 0.875, 14.813], [2.133, 9.785, 23.938], [2.134, 0.655, 22.464], [0.385, 7.018, 22.174], [9.135, 0.656, 22.462], [5.635, 2.094, 23.988], [5.634, 4.536, 23.94], [8.306, 2.467, 17.004], [9.192, 3.181, 20.201], [7.385, 3.24, 23.564], [3.885, 1.768, 22.175], [8.028, 5.166, 18.094], [3.885, 7.017, 22.177], [7.383, 4.491, 21.98], [2.132, 4.535, 23.941], [7.471, 4.386, 19.851], [9.135, 5.904, 22.465], [7.236, 9.351, 19.902], [0.384, 0.59, 18.477], [5.566, 0.418, 20.193], [2.079, 1.867, 18.678], [3.773, 4.538, 19.873], [9.134, 4.534, 23.937], [3.415, 5.434, 18.0], [9.105, 1.754, 18.742], [5.636, 9.786, 23.937], [0.335, 4.375, 19.863], [9.111, 6.931, 18.438], [3.885, 3.24, 23.565], [7.565, 3.953, 16.15], [7.508, 9.19, 16.619], [5.764, 10.225, 16.656], [8.924, 2.293, 11.214], [0.359, 5.754, 18.347], [4.138, 8.418, 15.029], [9.091, 8.366, 19.969], [4.265, 2.91, 18.885], [5.402, 2.544, 16.682], [0.162, 8.499, 15.825], [9.971, 3.229, 13.977], [5.482, 8.409, 20.056], [1.707, 1.937, 14.612], [9.178, 4.748, 15.599], [4.216, 4.114, 16.675], [6.799, 8.269, 15.105], [5.339, 1.915, 14.403], [5.948, 4.99, 16.486], [7.557, 0.138, 18.3], [2.061, 3.251, 20.124], [0.785, 4.438, 16.372], [2.474, 2.949, 16.943]]}, "structure_after_r2SCAN": {"cell_angstrom": [10.5, 10.5, 29.0], "elements": "O O O O O Si O Si O O O O Si O Si O Si O Si O O O O Si O Si Si Si O Si O O O Si O Si Si O Si Si O O Si O O Si O Si O O O O O O O Si Si O O O O Si O O O O O O Si O O Si O O O O Hf O Hf Hf Hf Hf O O O O O O O Hf O O O O O O Hf O Hf Hf O O O O O O Hf O O O O Hf O Hf O O O Hf O Hf O O O O Hf O O O O O Hf Hf Hf O O Hf Hf O O Hf O Hf Hf Hf Ta Ta O O O O O O O Ta Hg O Hg O Ta O Hg O O O Hg O", "tags": "1110100010101001100111111110100100011111110100100011001110100000010000101121112222212122212111212212111121221121212122222211221222121111121121121111111111111111111111", "positions_angstrom": [[4.16, 2.266, 9.756], [2.355, 7.677, 9.594], [4.978, 6.814, 13.508], [7.817, 4.798, 7.776], [0.134, 3.96, 11.781], [1.522, 1.25, 6.026], [5.402, 3.393, 7.519], [4.64, 0.647, 6.157], [5.372, 9.522, 13.068], [2.52, 8.545, 5.205], [4.017, 4.71, 9.557], [1.077, 5.396, 6.506], [4.337, 0.728, 9.234], [9.558, 6.74, 7.737], [8.636, 4.002, 6.62], [9.657, 0.92, 9.202], [2.458, 7.721, 11.209], [3.071, 0.876, 5.911], [10.462, 2.067, 8.379], [3.541, 8.896, 11.503], [9.457, 9.984, 11.494], [7.688, 6.949, 9.39], [4.738, 4.251, 11.979], [9.056, 3.918, 11.298], [0.664, 1.378, 11.421], [9.892, 8.54, 12.19], [5.088, 9.418, 11.478], [1.106, 8.886, 5.923], [8.197, 4.369, 12.568], [4.436, 5.568, 5.524], [0.708, 10.421, 5.463], [0.753, 3.025, 9.438], [4.964, 9.688, 5.523], [10.241, 6.297, 6.318], [1.336, 2.779, 5.42], [4.947, 8.324, 14.135], [4.79, 5.91, 12.161], [9.899, 8.692, 13.815], [3.931, 3.577, 10.718], [9.687, 0.944, 10.843], [6.204, 6.166, 11.385], [9.067, 4.857, 9.961], [2.011, 4.146, 6.052], [8.659, 7.546, 11.747], [1.316, 8.785, 7.549], [4.153, 4.334, 8.004], [2.559, 3.216, 11.465], [5.995, 3.208, 5.995], [0.04, 7.7, 5.54], [4.352, 5.691, 7.145], [0.923, 8.024, 11.76], [2.854, 4.894, 14.868], [7.597, 3.036, 5.889], [9.241, 5.176, 5.651], [3.032, 10.246, 9.089], [1.075, 2.903, 11.014], [7.263, 7.299, 10.902], [9.753, 3.099, 7.361], [6.322, 8.6, 10.848], [5.626, 4.54, 5.13], [3.855, 8.33, 7.444], [4.02, 8.399, 5.814], [4.667, 7.1, 5.078], [5.421, 1.825, 5.391], [1.115, 1.322, 7.57], [5.167, 0.215, 10.53], [2.792, 3.655, 7.405], [5.012, 0.698, 7.741], [2.661, 8.774, 8.467], [3.067, 4.83, 5.01], [3.27, 6.373, 11.661], [8.626, 5.834, 8.706], [6.649, 8.556, 18.104], [2.803, 8.827, 17.791], [1.357, 2.594, 23.846], [6.254, 3.633, 14.481], [3.04, 9.983, 19.619], [8.47, 10.317, 15.919], [6.607, 8.992, 23.419], [1.355, 6.405, 22.324], [-0.394, 8.993, 23.422], [-0.393, 3.741, 23.421], [6.607, 7.519, 22.031], [6.221, 3.06, 18.964], [-0.394, 10.243, 21.837], [1.439, 0.916, 20.157], [-0.393, 2.27, 22.031], [4.858, 7.847, 23.845], [-0.393, 4.993, 21.838], [3.005, 10.074, 16.119], [8.354, 10.286, 23.792], [1.334, 8.86, 19.88], [2.942, 0.879, 17.956], [0.945, 10.166, 15.856], [8.356, 2.594, 23.845], [-0.46, 3.465, 18.153], [3.107, 8.992, 23.422], [6.606, 2.269, 22.031], [4.925, 1.778, 18.065], [4.856, 6.405, 22.323], [-0.38, 8.786, 18.013], [1.384, 6.239, 20.125], [4.861, 5.723, 20.113], [8.342, 6.181, 20.189], [1.356, 7.845, 23.847], [0.686, 7.404, 16.151], [4.855, 1.156, 22.32], [8.356, 7.845, 23.846], [8.317, 0.868, 20.205], [8.398, 7.919, 16.381], [3.104, 4.991, 21.84], [-0.397, 10.055, 19.7], [6.606, 10.242, 21.835], [1.315, 7.503, 18.28], [3.104, 10.242, 21.838], [2.978, 1.184, 14.72], [1.354, 10.287, 23.795], [1.356, 1.156, 22.322], [-0.393, 7.52, 22.032], [8.356, 1.157, 22.32], [4.856, 2.596, 23.846], [4.856, 5.037, 23.797], [7.618, 2.979, 16.803], [8.412, 3.635, 20.032], [6.606, 3.741, 23.422], [3.106, 2.269, 22.032], [7.26, 5.609, 17.938], [3.106, 7.518, 22.035], [6.604, 4.992, 21.838], [1.353, 5.036, 23.798], [6.697, 4.841, 19.723], [8.357, 6.406, 22.322], [6.618, 9.893, 19.772], [-0.377, 1.033, 18.329], [4.817, 0.91, 20.026], [1.323, 2.304, 18.514], [3.004, 4.948, 19.75], [8.356, 5.035, 23.794], [2.67, 5.861, 17.885], [8.364, 2.228, 18.562], [4.857, 10.287, 23.794], [-0.427, 4.805, 19.738], [8.406, 7.376, 18.368], [3.106, 3.741, 23.422], [6.841, 4.53, 16.074], [6.84, 9.612, 16.52], [5.068, 10.638, 16.484], [8.743, 2.27, 11.117], [-0.383, 6.174, 18.219], [3.552, 8.681, 14.838], [8.398, 8.83, 19.886], [3.481, 3.294, 18.716], [4.655, 3.052, 16.524], [-0.463, 8.848, 15.73], [9.188, 3.237, 14.118], [4.79, 9.014, 19.923], [0.974, 2.035, 14.709], [8.394, 5.288, 15.376], [3.462, 4.652, 16.502], [6.137, 8.472, 15.211], [4.628, 2.363, 14.298], [5.169, 5.532, 16.358], [6.851, 0.618, 18.102], [1.3, 3.687, 19.966], [-0.006, 4.911, 16.187], [1.746, 3.432, 16.766]]}, "run_times": ["melt and quench of 2 cells with the learned potential PET-MAD, 64 runs (166 atoms): 2,967 to 5,848 s each on 4 vCPUs (AMD EPYC, Intel Xeon).", "r²SCAN relaxation, 120 runs (166 atoms): 178 to 1,209 s each on 16 vCPUs (AMD EPYC, Intel Xeon).", "HSE06 single point, 3 runs (166 atoms): 631 to 930 s each on 16 vCPUs (AMD EPYC, Intel Xeon)."]}